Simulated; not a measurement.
{"subject": "Diffusion of one Ge adatom on Mo(100)", "series": ["Adatoms on Mo(100), in which the adatom changes", "Ge adatoms on metals' bcc (100) faces, in which the substrate's metal changes"], "substrate": "The cell has Mo₉₆ and one adatom, in 12.52 × 12.52 Å at 90°, and is 23.3 Å high. It was cut from the bcc crystal (a = 3.130 Å in PBEsol), and its lowest 32 atoms are held. The clean slab was relaxed in each semilocal method, also from one random shake, which found nothing lower by over 0.02 eV. No other reconstruction was tried, whatever the real face does.", "method": {"PBEsol": "Plane-wave PAW in the DFT code, with a cutoff of 420 eV (the middle of a smooth one), 3 × 3 k-points centred on Γ, Gaussian smearing of 0.15 eV extrapolated to zero, and a dipole correction. Sites and saddles were run without spin, unless a test of each found a lower magnetic state. Each site and saddle is converged to 0.03 eV/Å on DFT's own forces, and each saddle's DFT curvature along its path is negative or nearly zero, unless a doubt says otherwise. Forces had an SCF tolerance of 1e-6 eV an atom, which is looser than the default. Each energy had the default, and the program's search for lower electronic states. In a magnetic slab that search keeps the order of the slab's moments.", "r²SCAN+rVV10": "Converged in the same way at its own lattice constant (+0.4%), with a cutoff of 450 eV. Its points began at PBEsol's, and it had no search of its own for other sites or paths.", "RPBE": "Converged in the same way at its own lattice constant (+1.4%), with a cutoff of 420 eV. Its points began at PBEsol's, and it had no search of its own for other sites or paths.", "search": "The learned potential PET-MAD-S v1.6.0, corrected to this case's 91 PBEsol points, proposed the structures. From 9 unlike places it found 1 site and traced 4 paths between sites, and 4 exchanges with one surface atom, of which DFT followed the lowest if it came within about 0.6 eV of the hops. Every energy here is DFT's, but which sites a saddle joins, and the stability of each point in other directions, rest on that corrected potential.", "left_out": "The energies have no zero-point or thermal part, and no spin–orbit coupling. The cell is neutral, and the surface has no defects but those named."}, "known_errors": ["Against 87 measured barriers on flat faces, mostly of metals, r²SCAN+rVV10's median error is 26% (0.08 eV), more often too high than too low, which misses our mark of 20%. Between cases that share an adatom or a substrate and differ by over 0.1 eV, it has the right order in 169 of 186 pairs, with a mean error of 47% of the mean difference. The measurements have errors too, and those of different laboratories sometimes differ severalfold. On the 67 that all three have, the median errors are 25% in r²SCAN+rVV10, 26% in PBEsol and 19% in RPBE.", "Against 26 measured adsorption energies of metal atoms, nearly all on metals, r²SCAN+rVV10's median error is 26% (0.53 eV; always guessing the measured median gives 15%), and it binds too strongly in 21. That misses our mark of 10%.", "A harder search from other starts, begun on another potential, was made for 24 random cases of this sort. It changed none of 31 barriers by over 0.03 eV, and 2 more had a value in only one of the searches. Rearranged structures are only met by chance, and it met one over 0.1 eV below the usual search's lowest in 1 of those cases. In one its lowest site was 1.6 eV (20%) higher.", "In 15 random cases on flat metals, two more layers with a finer k-mesh and more vacuum changed barriers by a mean of 0.01 eV (2% of their mean size) and at most 0.03 eV, and adsorption energies by a mean of 0.04 eV (1% or less of their mean size) and at most 0.14 eV. In 1 case the larger cell gave no barrier. In one more the two cells' lowest sites were unlike structures, 2.8 eV apart.", "In 11 random cases on flat metals, a wider cell changed barriers by a mean of 0.01 eV (3% of their mean size) and at most 0.07 eV, and adsorption energies by a mean of 0.04 eV (1% of their mean size) and at most 0.11 eV. In one more the two cells' lowest sites were unlike structures, 1.1 eV apart."], "meanings": "An adsorption energy is from the clean slab and the free atom, and is negative where the atom binds. A barrier for hopping is the highest saddle on the lowest route that was found from the adatom's lowest site to a copy of it, less that site's energy. A structure counts as rearranged, and not as a site, if an atom of the slab has left its place, or if the adatom lies over 2 Å below where it would touch the slab from above (by covalent radii). In an exchange the adatom takes a surface atom's place, and that atom becomes the adatom. Its barrier also counts from the lowest site.", "doubts": ["Some of these results are doubtful; see the notes after them."], "energies_eV": {"barrier for hopping, in the easiest direction": {"PBEsol": 1.457, "r²SCAN+rVV10": 1.561, "RPBE": 1.392}, "barrier for exchange with a surface atom": {"PBEsol": 1.85, "r²SCAN+rVV10": 1.96, "RPBE": 1.762}, "adsorption energy": {"PBEsol": -6.461, "r²SCAN+rVV10": -6.287, "RPBE": -5.39}, "energy after an exchange, from the adatom's lowest site": {"PBEsol": 1.077}}, "agreement_between_methods": ["The barrier for hopping spans 0.169 eV among these 3 methods, or 11% of their mean size.", "The adsorption energy spans 1.071 eV among these 3 methods, or 18% of their mean size.", "Of the easiest hop and exchange, the easiest hop is lower in PBEsol, r²SCAN+rVV10 and RPBE.", "They agree on the sign of each energy that more than one of them gives."], "rates_per_second": {"about": "At 25, 100, 250 and 400 °C, for crossing one copy of that saddle from the site that its barrier counts from, by transition-state theory with no tunnelling or recrossing. Every method takes PBEsol's prefactors, which treat the adatom alone, on a held slab, as a quantum harmonic oscillator. The prefactors haven't been checked against measurements, and an error of 0.1 eV in a barrier changes a rate 49-fold at 25 °C and 5.6-fold at 400 °C.", "hopping, in the easiest direction": {"prefactor": "4.4e12, 4.4e12, 4.4e12, 4.4e12 (from vibrations of 5.0, 5.0 and 5.6 THz at the site, and 4.5 and 7.2 THz across the saddle)", "PBEsol": "1.0e-12, 9.2e-8, 4.0e-2, 5.4e1", "r²SCAN+rVV10": "1.8e-14, 3.6e-9, 4.0e-3, 9.0e0", "RPBE": "1.3e-11, 6.9e-7, 1.7e-1, 1.7e2", "fastest_over_slowest": "7.2e2, 1.9e2, 42, 18"}, "exchange with a surface atom": {"prefactor": "4.4e12, 4.4e12, 4.4e12, 4.4e12 (assumed to be that for hopping in the easiest direction, so these rates may be tenfold off or more)", "PBEsol": "2.4e-19, 4.5e-13, 6.6e-6, 6.2e-2", "r²SCAN+rVV10": "3.3e-21, 1.5e-14, 5.7e-7, 9.2e-3", "RPBE": "7.2e-18, 7.0e-12, 4.6e-5, 2.8e-1", "fastest_over_slowest": "2.2e3, 4.7e2, 81, 30"}}, "routes_in_PBEsol": {"barrier for hopping, in the easiest direction": "Routes of this height span the whole plane. On the corrected potential one of them has 2 moves, of 3.1 and 3.1 Å, and advances by (-3.1, 3.1) Å.", "barrier for exchange with a surface atom": "On the corrected potential the Mo atom that is pushed out ends 4.6 Å from where the adatom was."}, "sites_and_saddles_in_PBEsol": {"lowest site": {"place": "a fourfold hollow", "nearest_neighbours_A": "1 Mo at 2.58, 2 Mo at 2.59, 1 Mo at 2.60, 1 Mo at 2.72", "height_over_the_clean_slab's_outermost_atom_A": 1.3, "most_displaced_atom_of_the_slab": "Mo, by 0.22 Å", "adatom's_Bader_charge_e": -0.54, "adatom's_Hirshfeld_moment_muB": 0.0, "change_in_the_work_function_eV": 0.02, "atoms_around_the_adatom_A": "Ge 0.00 0.00 0.00; Mo 1.59 1.59 -1.27; Mo -1.65 1.56 -1.26; Mo 1.56 -1.65 -1.26; Mo -1.61 -1.60 -1.27; Mo -0.03 -0.03 -2.72; Mo -0.03 3.11 -2.71; Mo 3.11 -0.03 -2.71; Mo -0.03 -3.15 -2.71; Mo -3.15 -0.03 -2.71"}, "saddle of the hop": {"energy_over_the_lowest_site_eV": 1.457, "place": "a bridge", "nearest_neighbours_A": "2 Mo at 2.45, 2 Mo at 2.86", "height_over_the_clean_slab's_outermost_atom_A": 1.09, "most_displaced_atom_of_the_slab": "Mo, by 0.60 Å", "adatom's_Bader_charge_e": -0.37, "adatom's_Hirshfeld_moment_muB": 0.0, "change_in_the_work_function_eV": 0.06, "adatom's_rough_share_of_the_motion_along_the_path": 0.86, "atoms_around_the_adatom_A": "Ge 0.00 0.00 0.00; Mo -2.27 0.00 -0.93; Mo 2.27 0.00 -0.93; Mo 0.00 1.54 -2.41; Mo 0.00 -1.54 -2.41; Mo 1.52 2.98 -1.10; Mo -1.52 -2.98 -1.10; Mo 1.52 -2.98 -1.10; Mo -1.52 2.98 -1.10"}, "saddle of the exchange": {"energy_over_the_lowest_site_eV": 1.85, "nearest_neighbours_A": "1 Mo at 2.54, 1 Mo at 2.57, 2 Mo at 2.72, 2 Mo at 2.99", "height_over_the_clean_slab's_outermost_atom_A": 0.58, "most_displaced_atom_of_the_slab": "Mo, by 1.76 Å, with its neighbours 1 Mo at 2.37, 1 Ge at 2.54, 2 Mo at 2.57, 1 Mo at 2.79 Å", "adatom's_Bader_charge_e": -0.42, "adatom's_Hirshfeld_moment_muB": 0.0, "change_in_the_work_function_eV": 0.02, "adatom's_rough_share_of_the_motion_along_the_path": 0.48, "atoms_around_the_adatom_A": "Ge 0.00 0.00 0.00; Mo 1.79 1.79 0.21; Mo -1.09 -1.09 -2.05; Mo -2.59 0.54 -0.60; Mo 0.54 -2.60 -0.60; Mo -0.97 2.08 -1.92; Mo 2.08 -0.97 -1.92; Mo 0.53 0.53 -3.58; Mo 2.15 2.15 -2.11; Mo -2.61 -2.60 -0.63; Mo 0.46 3.86 -0.51; Mo 3.87 0.46 -0.51"}, "end of the exchange": {"energy_over_the_lowest_site_eV": 1.077, "nearest_neighbours_A": "1 Mo at 2.69, 1 Mo at 2.72, 2 Mo at 2.74, 1 Mo at 2.75, 2 Mo at 3.03, 2 Mo at 3.11, 1 Mo at 3.14", "height_over_the_clean_slab's_outermost_atom_A": 0.16, "most_displaced_atom_of_the_slab": "Mo, by 2.59 Å, with its neighbours 1 Mo at 2.41, 2 Mo at 2.48 Å", "place": "in the place of the atom that it pushed out", "adatom's_Bader_charge_e": -0.38, "adatom's_Hirshfeld_moment_muB": 0.0, "change_in_the_work_function_eV": -0.23, "atoms_around_the_adatom_A": "Ge 0.00 0.00 0.00; Mo 1.69 1.69 1.24; Mo -1.58 -1.58 -1.56; Mo -1.59 1.58 -1.59; Mo 1.58 -1.59 -1.59; Mo 1.56 1.56 -1.65; Mo 0.10 3.02 -0.12; Mo 3.02 0.10 -0.12; Mo -3.10 0.02 -0.20; Mo 0.02 -3.10 -0.20; Mo -0.01 -0.01 -3.14"}}, "clean_surface": {"work_function_eV": {"PBEsol": 4.1, "r²SCAN+rVV10": 4.1, "RPBE": 3.81}, "top_layer's_d_band_centre_from_the_Fermi_level_eV": {"PBEsol": {"Mo": -0.02}}, "largest_Hirshfeld_moment_of_an_atom_muB": {"PBEsol": 0.0, "r²SCAN+rVV10": 0.69, "RPBE": 0.0}}, "free_atom": {"moment_muB": {"PBEsol": 2.0, "r²SCAN+rVV10": 2.0, "RPBE": 2.0}}, "notes_on_the_results": {"doubts": ["The clean slab is magnetic in r²SCAN+rVV10 (up to 0.69 μB on an atom), but not in PBEsol and RPBE. That magnetism may be an error of the functional, which its values then carry."]}, "run_times": ["r²SCAN+rVV10 relaxation of a bulk metal in the DFT code (1 atoms): 9 s on 8 vCPUs (AMD EPYC).", "r²SCAN+rVV10 relaxation of a clean slab (96 atoms): 3,451 s on 16 vCPUs (AMD EPYC).", "PBEsol relaxation of a bulk metal in the DFT code (1 atoms): 7 s on 8 vCPUs (AMD EPYC).", "PBEsol relaxation of a clean slab, 2 runs (96 atoms): 278 to 531 s each on 16 vCPUs (AMD EPYC).", "search for sites and paths on the learned potential PET-MAD-S v1.6.0 (97 atoms): 563 s on 8 vCPUs (AMD EPYC).", "PBEsol single points that steer the search in the DFT code, 7 runs (97 atoms): 10 to 21 s each on one H100.", "search for sites and paths on the learned potential PET-MAD-S v1.6.0, corrected to the DFT points so far, 10 runs (97 atoms): 176 to 561 s each on 8 vCPUs (AMD EPYC, Intel Xeon).", "PBEsol points that settle a minimum, and its search for lower states, in the DFT code, 3 runs (97 atoms): 43 to 66 s each on one H100.", "PBEsol points that settle a saddle, and its search for lower states, in the DFT code, 10 runs (97 atoms): 53 to 124 s each on one H100.", "PBEsol single point of a clean slab, with the search for lower states, in the DFT code (96 atoms): 424 s on 16 vCPUs (AMD EPYC).", "PBEsol states of a free atom in the DFT code (1 atoms): 44 s on 8 vCPUs (Intel Xeon).", "PBEsol single points for the adatom's vibrations in the DFT code, 5 runs (97 atoms): 23 to 34 s each on one H100.", "r²SCAN+rVV10 single point of a clean slab, with the search for lower states, in the DFT code (96 atoms): 1,305 s on 16 vCPUs (AMD EPYC).", "r²SCAN+rVV10 states of a free atom in the DFT code (1 atoms): 199 s on 8 vCPUs (Intel Xeon).", "r²SCAN+rVV10 points that settle a minimum, and its search for lower states, in the DFT code (97 atoms): 103 s on one H100.", "r²SCAN+rVV10 points that settle a saddle, and its search for lower states, in the DFT code, 5 runs (97 atoms): 85 to 190 s each on one H100.", "RPBE relaxation of a bulk metal in the DFT code (1 atoms): 7 s on 8 vCPUs (AMD EPYC).", "RPBE relaxation of a clean slab, 2 runs (96 atoms): 254 to 824 s each on 16 vCPUs (AMD EPYC).", "RPBE single point of a clean slab, with the search for lower states, in the DFT code (96 atoms): 613 s on 16 vCPUs (AMD EPYC).", "RPBE states of a free atom in the DFT code (1 atoms): 73 s on 8 vCPUs (AMD EPYC 9755).", "RPBE points that settle a minimum, and its search for lower states, in the DFT code (97 atoms): 94 s on one H100.", "RPBE points that settle a saddle, and its search for lower states, in the DFT code, 5 runs (97 atoms): 57 to 76 s each on one H100."]}